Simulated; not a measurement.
{"formula": "SrLaTe2", "space_group": "R-3m", "property": "orbital make-up of the electronic states", "method": {"name": "r²SCAN+rVV10, with Löwdin's projections of the states", "program": "our DFT code", "known_error": "In our tests on 61 crystals, our DFT code and VASP agreed within 0.05 eV on a centre and 1 point on a share nine times in ten, but another choice of orbitals often changes a share by 10 to 60% of itself, and typically moves a centre by 0.1 eV, or by 0.3 for an early metal's d and 0.7 for a metal's p."}, "notes": ["Our DFT code projects the states on free atoms' orbitals, made orthogonal by Löwdin's method, and our own script averages over energy, so counts and shares are approximate.", "A shell's centre is the mean energy of the middle 80% of its filled states, over all its element's atoms, and its marks are the means around their 10% and 90% points. Its count includes its share of the bonds, so a formally empty shell has one too.", "Energies are from the Fermi level, and states are counted down to −12 eV, or −17 for La 5d, Te 5s and Te 5p. A shell may have gaps between its marks, so its centre is a mean and needn't be a level. Weight in a distant band can pull a mark far out, and the centre too.", "Densities of states are of both spins, and are converged to about 5%, except beside narrow peaks and in dips. Those at the Fermi level are averaged over about 0.1 eV, so beside a steep edge they take in its tail.", "The rest of the states lies in shells that aren't named, such as most elements' outer s, or in no orbital, as between the atoms. Most metals' empty p shells aren't projected on, so their neighbours' counts and shares take in part of that weight.", "The empty d shell of Sr is projected on for the shares, and not for the counts.", "The d shells of Sr and La are wide enough to take in part of the neighbours' states, so their weight in the filled states and at the Fermi level can be too high.", "The f shell of La is empty in the free atom, so its count is mixed in from other states, and its weight in the filled states and at the Fermi level depends much on the projection.", "These states are calculated without spin–orbit coupling, which would split Te 5p."], "caution": "The crystal's structure or ground state is in some doubt; see the notes after the results.", "structure": {"cell": {"a": 4.593, "c": 22.996}, "sites": [["Sr", "3a", 0, 0, 0], ["La", "3b", 0, 0, 0.5], ["Te", "6c", 0, 0, 0.2489]], "relaxed_in": "r²SCAN+rVV10", "starting_structure": "a calculated one from the Alexandria database"}, "values": {"filled_shells": {"La 5d": {"electrons_per_atom": 2.2, "centre_eV": null, "lower_mark_eV": null, "upper_mark_eV": -0.2}, "La 4f": {"electrons_per_atom": 0.2, "centre_eV": -2.44, "lower_mark_eV": -4.1, "upper_mark_eV": -0.1}, "Te 5s": {"electrons_per_atom": 1.7, "centre_eV": -12.17, "lower_mark_eV": -12.4, "upper_mark_eV": -12.0}, "Te 5p": {"electrons_per_atom": 4.9, "centre_eV": -3.83, "lower_mark_eV": -4.8, "upper_mark_eV": -3.1}}, "states_at_the_fermi_level_per_eV_per_atom": 0.49, "mean_states_per_eV_per_atom_in_ranges_from_the_fermi_level": {"−1.5 to 0 eV": 0.17, "−0.3 to 0 eV": 0.42, "0 to 0.3 eV": 0.55, "0 to 1.5 eV": 2.55}, "shares_at_the_fermi_level_percent": {"La 5d": 61, "Sr 4d": 17, "La 4f": 9, "Te 5p": 7, "the rest": 5}, "states_at_the_fermi_level_per_eV_per_atom_of_its_element": {"Sr 4d": 0.34, "La 5d": 1.2, "La 4f": 0.19, "Te 5s": 0.003, "Te 5p": 0.068}}, "ground_state": {"method": "r²SCAN+rVV10", "program": "our DFT code", "energy_above_hull_meV_per_atom": 41, "magnetic_order": "none"}, "notes_on_the_results": {"notes": ["Part of La 5d lies far down, among the s bands, which pull its lower mark down to −8.7 eV, and can pull its centre too, which comes out at −3.11 eV, so neither is given as a value.", "Within 1.5 eV of the Fermi level the density of states, per eV and atom and averaged over about 0.1 eV, is highest (7.92) at +1.20 eV. It stays above half of that from +1.02 to +1.38 eV. Unaveraged, it is under 0.002, as in a gap or a very light band, from about −2.47 to −1.07 eV.", "The remaining notes are on the crystal's structure and ground state.", "Another structure of this formula, one from Alexandria in space group P-3m1, lies 29 meV per atom below the crystal."]}, "run_times": {"this_property": ["Our DFT code, r²SCAN+rVV10 single point with density of states, 2 runs (4 atoms, 9×9×9 k-mesh, 17×17×17 k-mesh for the density of states): 27 to 30 s each on 16 vCPUs (Intel Xeon).", "Of these, the runs added for the analysis of the shells (methods run: r²SCAN+rVV10) used 8.0 vCPU-minutes.", "Of these, the runs added for the analysis of the Fermi level (methods run: r²SCAN+rVV10) used 7.2 vCPU-minutes.", "A calculation may also rest on runs that weren't added for it."]}}